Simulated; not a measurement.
{"formula": "Zr3GaC2", "space_group": "P6_3/mmc", "property": "dilute substitutional solute", "of": {"solute": "Cu"}, "method": {"name": "r²SCAN supercell, relaxed in a fixed cell and corrected for its strain", "program": "dft", "known_error": "In pure non-magnetic metals, plain r²SCAN missed 22 measured heats of solution by 0.13 eV on average and up to 0.5, 32 changes of volume by 0.6 Å³ and up to 3.8, with transition metals' the worst, and 18 bindings with a vacancy by 0.07 eV and up to 0.2, and all three heats at saturation were 0.3 to 0.7 eV too high; no compound was checked."}, "notes": ["One atom of Cu took the place of one of Ga or Zr or C in a supercell of 108 atoms that repeats every 10.0 Å, and the atoms were relaxed in the fixed cell. Each of four unlike sites was calculated.", "An element's sites are numbered in the order in which the structure lists them."], "caution": "Some of these results are doubtful; see the notes after them.", "structure": {"cell": {"a": 3.345, "c": 19.485}, "sites": [["Zr", "2a", 0, 0, 0], ["Zr", "4f", "1/3", "2/3", 0.1333], ["Ga", "2b", 0, 0, 0.25], ["C", "4f", "1/3", "2/3", 0.5726]], "relaxed_in": "r²SCAN", "starting_structure": "a calculated one, made by putting other elements into a structure from the Materials Project or the Crystallography Open Database and relaxing it with the learned potential PET-OMat"}, "values": {"replaces": "Ga", "heat_of_solution_from_its_element_eV": 1.0, "chemical_potential_of_the_replaced_atom_for_that_heat_from_its_element_eV": -0.84, "heat_of_solution_at_saturation_eV": 1.09, "change_of_volume_Å3_per_solute_atom": -2.3}, "ground_state": {"method": "r²SCAN", "program": "dft", "energy_above_hull_meV_per_atom": 0, "magnetic_order": "none"}, "notes_on_the_results": {"notes": ["Its heat of solution on Ga is 1.00 eV, counted from fcc Cu (space group Fm-3m). That is for the growth of the host that favours the solute most, with a chemical potential, counted from the element at 0 K, of −0.84 eV for Ga, in equilibrium with solid ZrGa from the Materials Project, solid Zr₄GaC₃ from OQMD and solid Zr₆GaC₄ from Alexandria. The heat would be 2.96 eV on Zr2, 3.07 eV on C and 5.40 eV on Zr1, in the growth that favours each. So those differences needn't be site preferences. The Cu prefers the site of Ga to that of C by 2.06 eV where the host is grown poorest in Ga or C, and the site of Ga to that of Zr2 by 1.64 eV where it is poorest in Zr. At saturation the heat on Ga is 1.09 eV, with chemical potentials, counted from the elements at 0 K, of −0.09 eV for Cu and −0.84 eV for Ga, in equilibrium with solid ZrGa from the Materials Project, solid Zr₄GaC₃ from OQMD, solid Zr₆GaC₄ from Alexandria and solid ZrCuGa (structure by analogy). That heat depends on how stable solid Zr₄GaC₃, solid Zr₆GaC₄ and solid ZrCuGa really are, for which only a predicted structure was used. The higher the heat at saturation, the less dissolves.", "With the Cu on Ga, relaxing moves the nearest atoms: 6 Zr by 0.02 Å inwards; 6 Ga by 0.05 Å outwards. The Cu stays on the site, and as nearest neighbours has 6 Zr at 2.96 Å and 6 Ga at 3.40 Å. By the cell's stress and the host's bulk modulus, each atom of Cu would shrink the crystal by 2.3 Å³, or 15% of a mean atom's volume. The Cu itself has next to no moment. The cell has a net moment of 0.95 μB. The heat is that of this magnetic state, though a real metal may screen such moments, and the functional may overstate them.", "On Zr2 the Cu would change the volume by +0.3 Å³, ends 0.51 Å off the site, and has 3 C at 2.09 Å. On C it would change the volume by +9.6 Å³, and has 6 Zr at 2.44 to 2.61 Å. On Zr1 it would change the volume by +0.1 Å³, and has 6 C at 2.18 to 2.84 Å.", "No site between the atoms was calculated. Each cell was relaxed again after the Cu had been pushed 0.3 Å off its place, so that no symmetry could hold it. That lowered the cell's energy by 0.07 eV for the lone Cu on Zr1, and the results above are for that form. A lower form may still have been missed. Zero-point motion and the entropy of vibrations are left out."]}, "run_times": {"this_property": ["Choice of a supercell: 2 s on 16 vCPUs (AMD EPYC).", "r²SCAN single point, 3 runs (12 atoms, 972 k-points): 22 to 37 s each on 4 vCPUs (Intel Xeon), summing to 82 s.", "r²SCAN single point, 10 runs (108 atoms): from 72 s to 5.9 min (both of those: 108 k-points) on 16 vCPUs, summing to 34 min.", "r²SCAN relaxation in a fixed cell, 14 runs (108 atoms, 18 k-points): from 43 s (5 steps) to 16 min (spin-polarised, 7 steps) on 16 vCPUs, summing to 42 min.", "Together these used 20 vCPU-hours.", "Its runs, timed or not, include those on the perfect crystal, but not any shared ones behind its elements' energies and its competing phases."]}}